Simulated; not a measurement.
{"formula": "CoAlSi", "space_group": "F-43m", "property": "relaxed structure and formation energy", "method": {"name": "r²SCAN", "program": "dft", "known_error": "On alloys and other crystals with few anions or none in our tests, it missed measured formation enthalpies by 0.05 eV per atom and volumes by 1.5% on average. Its competing phases and elements may have used any of our builds. Put on one zero, their energies agreed within 0.13 meV per atom in nine of ten, but about one magnetic run in fifty ended in another state."}, "notes": ["A learned potential took the relaxation's first steps, and DFT finished it. No distortion of lower symmetry was looked for, except any that an order of spins or orbitals brings, so the crystal may be unstable against one.", "The hull is built from a list of measured and predicted phases of these elements, in the same method. Most of those were relaxed by a learned potential and then loosely by DFT, which in a few left the potential's cell as it was.", "In our tests the cohesive energies of 22 transition metals missed by 0.4 eV per atom on average, and a compound carries its elements' errors in proportion.", "The states at the Fermi level are averaged over about 0.1 eV.", "The formation energy is relative to ferromagnetic fcc Co (lower in r²SCAN than its usual form), fcc Al and diamond Si.", "r²SCAN puts the magnetic metals Cr, Fe and Co too low in energy beside many of their compounds, so one that has been made can seem unstable, most of all where that element is among its competing phases. In our tests, the formation energies of CoSb, Co₂P, Zr₂Co, HfCo₂, FeGe, FeSi and Cr₃Si lay about 0.1 to 0.2 eV per atom above measured ones, but those of Pt's alloys with Cr or Fe (CrPt₃, FePt, FePt₃ and Fe₃Pt) lay about as far below."], "caution": "Some of these results are doubtful; see the notes after them.", "structure": {"cell": {"a": 5.454}, "sites": [["Co", "4a", 0, 0, 0], ["Al", "4c", 0.25, 0.25, 0.25], ["Si", "4d", 0.75, 0.75, 0.75]], "relaxed_in": "r²SCAN", "before_relaxation": {"source": "a calculated one from the Open Quantum Materials Database", "space_group": "F-43m", "cell": {"a": 5.479}, "sites": [["Co", "4a", 0, 0, 0], ["Al", "4c", 0.25, 0.25, 0.25], ["Si", "4d", 0.75, 0.75, 0.75]]}}, "values": {"formation_energy_eV_per_atom": -0.326, "energy_above_hull_meV_per_atom": 106, "cohesive_energy_eV_per_atom": 4.65, "band_gap_eV": 0.0, "states_at_fermi_level_per_eV_per_atom": 0.62, "unenhanced_sommerfeld_coefficient_mJ_per_K2_per_mol_of_atoms": 1.47, "density_g_per_cm3": 4.67, "volume_Å3_per_atom": 13.52, "magnetic_order": "none", "dimensions_of_bonding": 3, "is_polar": false, "nearest_neighbours_Å": {"Co–Al": 2.36, "Co–Si": 2.36}, "neighbours": {"Co": "4 Al at 2.36 Å and 4 Si at 2.36 Å", "Al": "4 Co at 2.36 Å and 6 Si at 2.73 Å", "Si": "4 Co at 2.36 Å and 6 Al at 2.73 Å"}, "shortest_distances_of_other_pairs_Å": {"Co–Co": 3.86, "Al–Al": 3.86, "Si–Si": 3.86}, "lowest_mixture_of_other_formulas": [{"formula": "Co2Al3Si", "space_group": "Fd-3m", "share_of_atoms": 0.667, "formation_energy_eV_per_atom": -0.447, "structure_is_by_analogy": true}, {"formula": "CoSi2", "space_group": "Fm-3m", "share_of_atoms": 0.333, "formation_energy_eV_per_atom": -0.401, "structure_is_from": "the Materials Project"}], "energy_above_that_mixture_meV_per_atom": 106}, "notes_on_the_results": {"notes": ["Another structure of this formula, one from Alexandria in space group P2_1/m, lies 39 meV per atom below the crystal. That structure has a formation energy of −0.365 eV per atom and 13.4 Å³ per atom, and is listed with 12 atoms in its primitive cell. On its own mesh of k-points, that structure's gap is zero in r²SCAN.", "No lower state came from starting with parallel or opposed spins."]}, "run_times": {"relaxation_and_ground_state": ["The learned potential PET-OMat, first guess at the structure, which DFT may not use (3 atoms): 8 s on 4 vCPUs (AMD EPYC).", "r²SCAN single point, 8 runs: from 5 s (3 atoms, 9×9×9 k-mesh, spin-polarised, light settings) to 10 s (6 atoms, 512 k-points, spin-polarised, light settings) on 4 vCPUs (AMD EPYC), summing to 52 s.", "r²SCAN relaxation, 2 runs (3 atoms, 4 steps): 7 s (1,024 k-points) and 11 s (17×17×17 k-mesh) on 4 vCPUs (AMD EPYC).", "r²SCAN single point with band energies (3 atoms, 10×10×10 k-mesh, bands at 177 k-points): 6 s on 4 vCPUs (AMD EPYC).", "Together these used 5.6 vCPU-minutes."]}}